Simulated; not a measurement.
{"formula": "Zn2Ti3O8", "space_group": "C2/m", "property": "orbital make-up of the electronic states", "method": {"name": "r²SCAN, with Löwdin's projections of the states", "program": "our DFT code", "known_error": "In our tests on 61 crystals, our DFT code and VASP agreed within 0.05 eV on a centre and 1 point on a share nine times in ten, but another choice of orbitals often changes a share by 10 to 60% of itself, and typically moves a centre by 0.1 eV, or by 0.3 for an early metal's d and 0.7 for a metal's p."}, "notes": ["Our DFT code projects the states on free atoms' orbitals, made orthogonal by Löwdin's method, and our own script averages over energy, so counts and shares are approximate.", "A shell's centre is the mean energy of the middle 80% of its filled states, over all its element's atoms, and its marks are the means around their 10% and 90% points. Its count includes its share of the bonds, so a formally empty shell has one too.", "What a shell has below the lowest energy that is counted, as in the 2s bands of N, O and F, is left out, so its count can be short.", "In our tests against measurement (in arXiv:1505.05245 and arXiv:2007.11150), r²SCAN put the d states of Zn and Cd 1.6 to 3.2 eV too high.", "Energies are from the valence-band top, and states are counted down to −12 eV, or −17 for Zn 3d. A shell may have gaps between its marks, so its centre is a mean and needn't be a level. Weight in a distant band can pull a mark far out, and the centre too.", "The shares of the highest filled and the lowest empty state are means over any states that are degenerate with them. Those within 0.3 eV can differ, since a flatter band nearby can outweigh that state.", "The rest of the states lies in shells that aren't named, such as most elements' outer s, or in no orbital, as between the atoms. Most metals' empty p shells aren't projected on, so their neighbours' counts and shares take in part of that weight.", "The remaining notes are on the crystal's structure and ground state.", "The gap in r²SCAN is typically 20 to 30% too narrow, by our tests."], "caution": "The crystal's structure or ground state is in some doubt; see the notes after the results.", "structure": {"cell": {"a": 11.448, "b": 5.997, "c": 5.074, "beta": 124.07}, "sites": [["Zn", "4i", 0.3157, 0, 0.7854], ["Ti", "2a", 0, 0, 0], ["Ti", "4h", 0, 0.2661, 0.5], ["O", "4i", 0.1112, 0, 0.4728], ["O", "4i", 0.3898, 0, 0.5052], ["O", "8j", 0.1062, 0.2319, 0.9551]], "relaxed_in": "r²SCAN", "starting_structure": "a calculated one from the Materials Project"}, "values": {"filled_shells": {"Zn 3d": {"electrons_per_atom": 9.9, "centre_eV": -4.41, "lower_mark_eV": -5.3, "upper_mark_eV": -2.1}, "Ti 3d": {"electrons_per_atom": 1.9, "centre_eV": -3.29, "lower_mark_eV": -5.2, "upper_mark_eV": -1.4}, "O 2p": {"electrons_per_atom": 5.0, "centre_eV": -2.58, "lower_mark_eV": -5.1, "upper_mark_eV": -0.6}}, "shares_within_0.3_eV_of_the_valence_band_top_percent": {"O 2p": 91, "Zn 3d": 4, "Ti 3d": 3, "the rest": 1}, "shares_within_0.3_eV_of_the_conduction_band_bottom_percent": {"Ti 3d": 82, "O 2p": 13, "the rest": 5}, "shares_of_the_highest_filled_state_percent": {"O 2p": 94, "Zn 3d": 4, "Ti 3d": 1, "the rest": 1}, "shares_of_the_lowest_empty_state_percent": {"Ti 3d": 84, "O 2p": 10, "the rest": 6}}, "ground_state": {"method": "r²SCAN", "program": "our DFT code", "energy_above_hull_meV_per_atom": 47, "magnetic_order": "none"}, "notes_on_the_results": {"notes": ["The remaining notes are on the crystal's structure and ground state.", "The crystal's relaxation moved far from the starting structure.", "The crystal lies 47 meV per atom above another structure of this formula, one from the Materials Project in space group P4_332."]}, "run_times": {"this_property": ["Our DFT code, r²SCAN single point with density of states (13 atoms, 150 k-points, 1,452-point k-mesh for the density of states): 23 s on 16 vCPUs (AMD EPYC)."]}}